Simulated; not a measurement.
{"material": "amorphous Al₀.₆Ti₀.₄O₁.₇ on InGaAs₂", "family": "amorphous insulators on silicon, germanium and other cubic channels", "design": {"channel": "InGaAs2", "host": "Al", "guest": "Ti", "share": 0.4, "nitrogen": 0}, "what": "one cell of amorphous Al₀.₆Ti₀.₄O₁.₇", "formula": "Al26Ti17O73", "method": "Quenched from the melt with the learned potential PET-MAD, which also gave the vibrations, and relaxed with its cell in r²SCAN (our DFT code). The gap with vibrations is from one snapshot, so its difference from the gap at rest is noisy. A gap is at Γ. It passes over one filled level for every 20 anions, and up to as many empty ones that are spread over fewer than ten atoms. The optical permittivity is from r²SCAN in VASP.", "check_against_measurements": {"summary": "This method failed its check, against internal photoemission from one group on 12 channels and photoemission from seven groups on silicon. Between channels, a change in the insulator's conduction edge over the channel's valence edge was 0.68 eV off (root mean square), where 0.5 was allowed and predicting no change gives 0.70. A change of insulator was 0.69 eV off for electrons, against 0.64, and 0.87 for holes, against 0.92. Without silica, both were about twice as far off as predicting no change. Against internal photoemission, the conduction edges of insulators other than silica lay 0.5 eV too low on silicon, on average, and 0.5 eV too high on germanium. Barriers for holes were 0.7 eV too high on average, and Al₂O₃'s and HfO₂'s on silicon 0.9 to 2.3 eV too high. Nine of the alloy channels weren't compared, SiGe among them. The channel's gap, which the barrier for electrons subtracts, is unchecked, as are the density, the permittivity and the bonds.", "properties": {}}, "caveats": ["By our own rule, a cell is partly crystallised if its cations' strongest Bragg peak is over half a perfect crystal's. Glassy ones have 0.15 to 0.4 of it, and some lie between.", "The hybrid's gaps of these glasses can miss those of real films by about 2 eV either way. Silica's is 9.9 eV against a measured 8.9 (Afanas'ev and Stesmans, 2000)."], "quench_ps": 13.8, "partly_crystallised": false, "density_g_cm3": 3.024, "optical_permittivity_zz": 3.33, "gap_ev": {"r2scan": 3.386, "hse06": 4.725, "dielectric_dependent_pbe0": 6.031, "dielectric_dependent_pbe0_with_vibrations": 6.009}, "cations": {"Al": {"anions_around": 4.385, "median_bond_angstrom": 1.798}, "Ti": {"anions_around": 5.353, "median_bond_angstrom": 1.918}}, "largest_force_left_ev_angstrom": 0.047, "structure_from_learned_potential": {"lattice_angstrom": [[11.512, 0.0, 0.0], [0.0, 11.512, 0.0], [0.0, 0.0, 11.512]], "sites_fractional": [["Al", 0.0179, 0.9882, 0.8619], ["O", 0.2176, 0.8743, 0.5913], ["O", 0.5977, 0.5837, 0.739], ["O", 0.5773, 0.3202, 0.7486], ["O", 0.4879, 0.9568, 0.6276], ["O", 0.9736, 0.1267, 0.9199], ["Al", 0.8304, 0.8373, 0.9438], ["Al", 0.8699, 0.4264, 0.7311], ["O", 0.2902, 0.5081, 0.8251], ["Ti", 0.5673, 0.0855, 0.5682], ["O", 0.7226, 0.968, 0.9782], ["O", 0.5831, 0.4072, 0.5018], ["Ti", 0.9817, 0.206, 0.4745], ["Ti", 0.4232, 0.6099, 0.7601], ["O", 0.0062, 0.4976, 0.7267], ["O", 0.3484, 0.2493, 0.7891], ["O", 0.1224, 0.0737, 0.7844], ["Ti", 0.4269, 0.8226, 0.9855], ["O", 0.8203, 0.5189, 0.8475], ["O", 0.6643, 0.1994, 0.9117], ["Al", 0.8477, 0.9517, 0.4056], ["Al", 0.0223, 0.2093, 0.7847], ["O", 0.8915, 0.9099, 0.8168], ["O", 0.2742, 0.3843, 0.0372], ["Al", 0.9056, 0.8328, 0.6673], ["Al", 0.466, 0.6516, 0.1886], ["O", 0.687, 0.3431, 0.1071], ["O", 0.7904, 0.65, 0.1616], ["O", 0.6292, 0.0943, 0.1517], ["O", 0.9454, 0.7285, 0.9416], ["O", 0.8923, 0.6429, 0.3488], ["O", 0.36, 0.5589, 0.1153], ["O", 0.925, 0.4388, 0.22], ["O", 0.3476, 0.7235, 0.2582], ["Al", 0.7669, 0.9875, 0.1312], ["Ti", 0.2395, 0.0206, 0.1204], ["O", 0.8757, 0.2752, 0.7683], ["O", 0.2732, 0.1191, 0.233], ["O", 0.0426, 0.1907, 0.6269], ["Al", 0.3136, 0.4283, 0.1871], ["Al", 0.9499, 0.6114, 0.8367], ["O", 0.7107, 0.4591, 0.3415], ["Ti", 0.6029, 0.0229, 0.8772], ["O", 0.2873, 0.0804, 0.6587], ["O", 0.5417, 0.6138, 0.3175], ["O", 0.3838, 0.7441, 0.6979], ["Ti", 0.2931, 0.0919, 0.8389], ["Al", 0.5561, 0.415, 0.0928], ["O", 0.6587, 0.0704, 0.7348], ["O", 0.0093, 0.7347, 0.573], ["Al", 0.3349, 0.2283, 0.6356], ["Al", 0.8218, 0.5313, 0.2663], ["Al", 0.0514, 0.3657, 0.2264], ["Ti", 0.355, 0.901, 0.6766], ["O", 0.0566, 0.2847, 0.0879], ["Al", 0.7253, 0.6352, 0.8056], ["O", 0.1147, 0.3212, 0.8489], ["O", 0.467, 0.3865, 0.2171], ["Ti", 0.7096, 0.2023, 0.0634], ["Al", 0.4872, 0.2671, 0.8633], ["Al", 0.9886, 0.1481, 0.0722], ["O", 0.6944, 0.2317, 0.347], ["Al", 0.1525, 0.7338, 0.6248], ["O", 0.8849, 0.0894, 0.45], ["O", 0.5844, 0.5601, 0.1], ["O", 0.7156, 0.7253, 0.9323], ["O", 0.2016, 0.8957, 0.2116], ["O", 0.8448, 0.7022, 0.7328], ["O", 0.0033, 0.9513, 0.6362], ["O", 0.466, 0.1127, 0.895], ["O", 0.4629, 0.1963, 0.5647], ["O", 0.5359, 0.7672, 0.0997], ["O", 0.1228, 0.0736, 0.4476], ["O", 0.7535, 0.9774, 0.2863], ["O", 0.3755, 0.9474, 0.0604], ["O", 0.0505, 0.2436, 0.3265], ["Ti", 0.306, 0.4794, 0.5419], ["O", 0.2491, 0.3385, 0.5796], ["Ti", 0.7162, 0.2329, 0.7292], ["Ti", 0.2241, 0.7489, 0.1756], ["Ti", 0.7314, 0.3358, 0.4543], ["O", 0.3183, 0.9368, 0.8305], ["O", 0.2186, 0.6022, 0.5867], ["O", 0.3758, 0.4768, 0.4033], ["Ti", 0.5318, 0.4684, 0.3563], ["O", 0.4384, 0.6393, 0.9139], ["O", 0.8561, 0.8627, 0.103], ["O", 0.0713, 0.064, 0.1664], ["O", 0.0631, 0.7017, 0.1645], ["O", 0.9472, 0.8519, 0.3365], ["O", 0.433, 0.4882, 0.6443], ["O", 0.0842, 0.5731, 0.9148], ["O", 0.5777, 0.0361, 0.424], ["O", 0.122, 0.7509, 0.7761], ["Al", 0.3598, 0.5024, 0.9675], ["Al", 0.1735, 0.286, 0.9893], ["O", 0.7008, 0.2015, 0.5771], ["O", 0.8257, 0.8486, 0.5232], ["Ti", 0.113, 0.7496, 0.9314], ["O", 0.0933, 0.906, 0.9633], ["Al", 0.668, 0.6793, 0.0708], ["O", 0.2615, 0.7512, 0.0149], ["Al", 0.923, 0.7458, 0.4521], ["Al", 0.5889, 0.4469, 0.6523], ["Ti", 0.9235, 0.7489, 0.2066], ["Al", 0.1381, 0.4733, 0.8118], ["O", 0.1849, 0.4255, 0.2563], ["O", 0.8901, 0.3328, 0.4809], ["O", 0.5295, 0.8824, 0.8799], ["O", 0.2281, 0.1392, 0.982], ["Al", 0.1342, 0.1172, 0.3003], ["O", 0.8445, 0.1268, 0.1137], ["O", 0.4819, 0.3888, 0.9602], ["Ti", 0.1273, 0.0313, 0.6035], ["Al", 0.65, 0.0935, 0.3073], ["O", 0.7451, 0.4119, 0.6465]]}, "structure_after_r2scan": {"lattice_angstrom": [[11.68, -0.157, -0.35], [-0.157, 11.477, -0.176], [-0.35, -0.176, 11.007]], "sites_fractional": [["Al", 0.0137, 0.9762, 0.834], ["O", 0.2101, 0.8605, 0.5947], ["O", 0.5898, 0.5741, 0.7379], ["O", 0.576, 0.3176, 0.756], ["O", 0.4769, 0.9509, 0.6068], ["O", 0.9732, 0.1143, 0.9062], ["Al", 0.8243, 0.8325, 0.9392], ["Al", 0.869, 0.4205, 0.7215], ["O", 0.2803, 0.5135, 0.8307], ["Ti", 0.5522, 0.0856, 0.5547], ["O", 0.727, 0.9606, 0.9695], ["O", 0.5745, 0.3994, 0.4933], ["Ti", 0.972, 0.2045, 0.4777], ["Ti", 0.4177, 0.6034, 0.7619], ["O", 0.0028, 0.4945, 0.7278], ["O", 0.3334, 0.252, 0.7789], ["O", 0.135, 0.0782, 0.7901], ["Ti", 0.4294, 0.8408, 0.9911], ["O", 0.8205, 0.5078, 0.8493], ["O", 0.7061, 0.1954, 0.9159], ["Al", 0.8449, 0.9416, 0.3979], ["Al", 0.0218, 0.2088, 0.7866], ["O", 0.8769, 0.8957, 0.8092], ["O", 0.2745, 0.399, 0.0561], ["Al", 0.9018, 0.8155, 0.6649], ["Al", 0.4766, 0.6737, 0.2068], ["O", 0.6869, 0.3659, 0.0984], ["O", 0.7913, 0.6398, 0.1464], ["O", 0.6406, 0.1036, 0.1302], ["O", 0.9387, 0.7233, 0.9564], ["O", 0.9162, 0.6294, 0.3281], ["O", 0.354, 0.5824, 0.1387], ["O", 0.9122, 0.4123, 0.2109], ["O", 0.3741, 0.7591, 0.2788], ["Al", 0.7739, 0.9911, 0.1241], ["Ti", 0.2584, 0.0357, 0.1375], ["O", 0.8771, 0.271, 0.7588], ["O", 0.2777, 0.1367, 0.261], ["O", 0.0464, 0.1825, 0.6276], ["Al", 0.313, 0.4502, 0.2197], ["Al", 0.9475, 0.6032, 0.8471], ["O", 0.7153, 0.4653, 0.3456], ["Ti", 0.6055, 0.0368, 0.8852], ["O", 0.2854, 0.072, 0.6468], ["O", 0.5522, 0.632, 0.3433], ["O", 0.385, 0.7375, 0.6955], ["Ti", 0.2932, 0.0949, 0.8423], ["Al", 0.5533, 0.4233, 0.0926], ["O", 0.6433, 0.074, 0.7312], ["O", 0.0059, 0.7247, 0.5717], ["Al", 0.3222, 0.2228, 0.6182], ["Al", 0.8233, 0.5199, 0.2514], ["Al", 0.048, 0.3624, 0.2309], ["Ti", 0.3563, 0.8932, 0.6733], ["O", 0.0619, 0.2776, 0.09], ["Al", 0.7258, 0.6206, 0.8001], ["O", 0.1149, 0.3226, 0.856], ["O", 0.4708, 0.3934, 0.2169], ["Ti", 0.733, 0.2229, 0.0764], ["Al", 0.4685, 0.2822, 0.8554], ["Al", 0.9961, 0.1374, 0.0653], ["O", 0.7066, 0.2313, 0.332], ["Al", 0.148, 0.7185, 0.6298], ["O", 0.8812, 0.0797, 0.4562], ["O", 0.575, 0.5712, 0.1159], ["O", 0.7085, 0.7199, 0.9243], ["O", 0.2204, 0.9085, 0.2234], ["O", 0.8435, 0.6833, 0.7271], ["O", 0.0113, 0.9373, 0.6674], ["O", 0.4757, 0.1346, 0.8991], ["O", 0.4532, 0.1971, 0.5615], ["O", 0.5452, 0.7806, 0.1064], ["O", 0.1147, 0.0538, 0.4469], ["O", 0.7435, 0.974, 0.2796], ["O", 0.3914, 0.9667, 0.0751], ["O", 0.0486, 0.2406, 0.335], ["Ti", 0.295, 0.4712, 0.5194], ["O", 0.2413, 0.3249, 0.5418], ["Ti", 0.7132, 0.2314, 0.7334], ["Ti", 0.2456, 0.7605, 0.1897], ["Ti", 0.7285, 0.3346, 0.4566], ["O", 0.3214, 0.94, 0.8324], ["O", 0.2138, 0.5919, 0.5755], ["O", 0.3734, 0.4879, 0.3817], ["Ti", 0.5435, 0.4815, 0.3538], ["O", 0.4365, 0.645, 0.9208], ["O", 0.8596, 0.8651, 0.1031], ["O", 0.0871, 0.0611, 0.1617], ["O", 0.0819, 0.7157, 0.1536], ["O", 0.9428, 0.8462, 0.3254], ["O", 0.4186, 0.4725, 0.6398], ["O", 0.0782, 0.5676, 0.9367], ["O", 0.556, 0.0479, 0.3981], ["O", 0.1222, 0.7267, 0.7864], ["Al", 0.3523, 0.5164, 0.9825], ["Al", 0.1811, 0.2904, 0.0019], ["O", 0.689, 0.1966, 0.5691], ["O", 0.8282, 0.8353, 0.5128], ["Ti", 0.1118, 0.7488, 0.9499], ["O", 0.0872, 0.9026, 0.9505], ["Al", 0.6611, 0.6828, 0.0669], ["O", 0.2705, 0.7675, 0.0218], ["Al", 0.9263, 0.738, 0.4382], ["Al", 0.5761, 0.4369, 0.6515], ["Ti", 0.9327, 0.74, 0.1815], ["Al", 0.1312, 0.4756, 0.8238], ["O", 0.1759, 0.4349, 0.2709], ["O", 0.8858, 0.3319, 0.4997], ["O", 0.5249, 0.8976, 0.8808], ["O", 0.2448, 0.1493, 0.9944], ["Al", 0.1354, 0.119, 0.3084], ["O", 0.8598, 0.1261, 0.1217], ["O", 0.4691, 0.4049, 0.9558], ["Ti", 0.1308, 0.0193, 0.6054], ["Al", 0.6476, 0.0929, 0.2942], ["O", 0.7337, 0.4061, 0.6445]]}, "run_times": ["r²SCAN and HSE06 on the channel's crystal in our DFT code (8 atoms): 279 s on 16 vCPUs (AMD EPYC).", "melt, quench and vibrations of the glass with PET-MAD, 6 runs (116 atoms): 2,642 to 3,675 s each on 4 vCPUs (AMD EPYC).", "r²SCAN relaxation of the glass in our DFT code, 6 runs (116 atoms): 158 to 396 s each on 16 vCPUs (AMD EPYC, Intel Xeon).", "levels of the glass in our DFT code, once with HSE06 and twice with dielectric-dependent PBE0, 6 runs (116 atoms): 231 to 496 s each on 16 vCPUs (AMD EPYC, Intel Xeon).", "melt and quench of the insulator on the channel with PET-MAD, 10 runs (262 atoms): 639 to 1,589 s each on 16 vCPUs (AMD EPYC, Intel Xeon).", "r²SCAN relaxation of the stack in our DFT code, 10 runs (262 atoms): 329 to 545 s each on 16 vCPUs (AMD EPYC)."]}